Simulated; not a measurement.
{"material": "amorphous Sr₀.₈Si₀.₂O₁.₂ on Si", "family": "amorphous insulators on silicon, germanium and other cubic channels", "design": {"channel": "Si", "host": "Sr", "guest": "Si", "share": 0.2, "nitrogen": 0}, "what": "one periodic stack of amorphous Sr₀.₈Si₀.₂O₁.₂ and Si(001), with two interfaces", "formula": "Sr40O76Si98", "method": "A stack is periodic, with two abrupt interfaces on Si(001), and has no native oxide, interlayer, hydrogen or fixed charge. The insulator has just enough extra anions to take the electrons of the faces' cut bonds. The insulator was melted and quenched between the faces by the learned potential PET-MAD, with every mass set to 25 u, under restraints that keep the channel whole, its back bonds free of anions, the anions apart and the film unpolarised. Then r²SCAN relaxed it for up to about eight steps at one k-point, with the channel's inner planes held, and lined up the two sides by the potentials at their atoms. The insulator's edges are medians over 6 cells of the glass alone, which PET-MAD quenched and r²SCAN relaxed. They are from PBE0 with 1/ε∞ of exact exchange, in one snapshot of PET-MAD's zero-point and 300 K vibrations. The channel's edges are HSE06's at r²SCAN's lattice, with the valence edge raised as spin–orbit coupling raises r²SCAN's. The code is our DFT code, but for the channel's lattice and spin–orbit shift and the glass's ε∞, which are VASP's.", "check_against_measurements": {"summary": "This method failed its check, against internal photoemission from one group on 12 channels and photoemission from seven groups on silicon. Between channels, a change in the insulator's conduction edge over the channel's valence edge was 0.68 eV off (root mean square), where 0.5 was allowed and predicting no change gives 0.70. A change of insulator was 0.69 eV off for electrons, against 0.64, and 0.87 for holes, against 0.92. Without silica, both were about twice as far off as predicting no change. Against internal photoemission, the conduction edges of insulators other than silica lay 0.5 eV too low on silicon, on average, and 0.5 eV too high on germanium. Barriers for holes were 0.7 eV too high on average, and Al₂O₃'s and HfO₂'s on silicon 0.9 to 2.3 eV too high. Nine of the alloy channels weren't compared, SiGe among them. The channel's gap, which the barrier for electrons subtracts, is unchecked, as are the density, the permittivity and the bonds.", "properties": {}}, "caveats": ["The potential feels no long-range field, and it sets where the ions near the interface end up, and so the interface's dipole. Melting eight pairs again in r²SCAN moved their mean barriers by up to 0.7 eV, and the standard errors leave that out.", "A stack has a gap if r²SCAN gives it over 0.3 eV at its one k-point. The others are averaged in, and the mean is unsound if they are the majority.", "By our own rule, a cell is partly crystallised if its cations' strongest Bragg peak is over half a perfect crystal's. Glassy ones have 0.15 to 0.4 of it, and some lie between.", "The hybrid's gaps of these glasses can miss those of real films by about 2 eV either way. Silica's is 9.9 eV against a measured 8.9 (Afanas'ev and Stesmans, 2000)."], "this_stack": {"electron_barrier_ev": 0.844, "hole_barrier_ev": 3.127, "r2scan_gap_at_one_k_point_ev": 0.792}, "mean_of_all_stacks": {"electron_barrier_ev": 1.346, "hole_barrier_ev": 2.625, "percent_with_a_gap": 90.0}, "partly_crystallised": false, "strongest_bragg_peak_of_the_cations": 0.247, "mean_atom_of_the_channel_faces": {"bonds_to_insulator_anions": 2.062, "bonds_to_insulator_cations": 0.0, "bonds_along_the_face": 0.0, "share_with_under_four_bonds": 0.0}, "largest_force_left_ev_angstrom": 0.056, "quench_ps": 13.8, "structure_from_learned_potential": {"lattice_angstrom": [[10.88, 0.0, 0.0], [0.0, 10.88, 0.0], [0.0, 0.0, 33.747]], "sites_fractional": [["Si", 0.9727, 0.9856, 0.4045], ["Si", 0.2651, 0.2721, 0.406], ["Si", 0.0139, 0.5193, 0.4021], ["Si", 0.2274, 0.7262, 0.4043], ["Si", 0.51, 0.0116, 0.3993], ["Si", 0.7207, 0.2277, 0.4035], ["Si", 0.4697, 0.4826, 0.4023], ["Si", 0.7677, 0.7653, 0.4041], ["Si", 0.1244, 0.3751, 0.3637], ["Si", 0.3686, 0.1289, 0.3634], ["Si", 0.1219, 0.8766, 0.3656], ["Si", 0.3652, 0.622, 0.3618], ["Si", 0.6171, 0.3743, 0.3638], ["Si", 0.8699, 0.1271, 0.3635], ["Si", 0.6228, 0.8682, 0.3628], ["Si", 0.8727, 0.6258, 0.3625], ["Si", 0.9989, 0.2497, 0.3235], ["Si", 0.2469, 0.9993, 0.3237], ["Si", 0.0, 0.7515, 0.3228], ["Si", 0.2456, 0.4971, 0.3214], ["Si", 0.4975, 0.2486, 0.3222], ["Si", 0.7481, 0.9978, 0.3226], ["Si", 0.4963, 0.746, 0.3228], ["Si", 0.7468, 0.4979, 0.3235], ["Si", 0.125, 0.125, 0.2821], ["Si", 0.375, 0.375, 0.2821], ["Si", 0.125, 0.625, 0.2821], ["Si", 0.375, 0.875, 0.2821], ["Si", 0.625, 0.125, 0.2821], ["Si", 0.875, 0.375, 0.2821], ["Si", 0.625, 0.625, 0.2821], ["Si", 0.875, 0.875, 0.2821], ["Si", 0.0, 0.0, 0.2418], ["Si", 0.25, 0.25, 0.2418], ["Si", 0.0, 0.5, 0.2418], ["Si", 0.25, 0.75, 0.2418], ["Si", 0.5, 0.0, 0.2418], ["Si", 0.75, 0.25, 0.2418], ["Si", 0.5, 0.5, 0.2418], ["Si", 0.75, 0.75, 0.2418], ["Si", 0.125, 0.375, 0.2015], ["Si", 0.375, 0.125, 0.2015], ["Si", 0.125, 0.875, 0.2015], ["Si", 0.375, 0.625, 0.2015], ["Si", 0.625, 0.375, 0.2015], ["Si", 0.875, 0.125, 0.2015], ["Si", 0.625, 0.875, 0.2015], ["Si", 0.875, 0.625, 0.2015], ["Si", 0.0, 0.25, 0.1612], ["Si", 0.25, 0.0, 0.1612], ["Si", 0.0, 0.75, 0.1612], ["Si", 0.25, 0.5, 0.1612], ["Si", 0.5, 0.25, 0.1612], ["Si", 0.75, 0.0, 0.1612], ["Si", 0.5, 0.75, 0.1612], ["Si", 0.75, 0.5, 0.1612], ["Si", 0.125, 0.125, 0.1209], ["Si", 0.375, 0.375, 0.1209], ["Si", 0.125, 0.625, 0.1209], ["Si", 0.375, 0.875, 0.1209], ["Si", 0.625, 0.125, 0.1209], ["Si", 0.875, 0.375, 0.1209], ["Si", 0.625, 0.625, 0.1209], ["Si", 0.875, 0.875, 0.1209], ["Si", 0.0002, 0.9989, 0.0798], ["Si", 0.2504, 0.2503, 0.08], ["Si", 0.0005, 0.5024, 0.0791], ["Si", 0.2526, 0.7488, 0.0803], ["Si", 0.5074, 0.9955, 0.0779], ["Si", 0.7557, 0.2452, 0.0804], ["Si", 0.5072, 0.4937, 0.0813], ["Si", 0.7517, 0.7535, 0.0804], ["Si", 0.1265, 0.3779, 0.0383], ["Si", 0.3778, 0.1227, 0.0396], ["Si", 0.1298, 0.8727, 0.0391], ["Si", 0.386, 0.6236, 0.043], ["Si", 0.6364, 0.3727, 0.0392], ["Si", 0.8652, 0.1108, 0.0398], ["Si", 0.6441, 0.8771, 0.0347], ["Si", 0.8793, 0.6371, 0.0395], ["Si", 0.0095, 0.223, 0.004], ["Si", 0.2299, 0.0208, 0.9991], ["Si", 0.9924, 0.7704, 0.9958], ["Si", 0.2861, 0.4852, 0.0012], ["Si", 0.4864, 0.2659, 0.0008], ["Si", 0.7684, 0.925, 0.9734], ["Si", 0.5288, 0.7229, 0.0015], ["Si", 0.7423, 0.5255, 0.0003], ["O", 0.1171, 0.6249, 0.4166], ["O", 0.653, 0.8891, 0.5141], ["O", 0.8467, 0.8791, 0.6759], ["O", 0.5562, 0.1795, 0.7434], ["O", 0.2616, 0.7334, 0.6844], ["Si", 0.6892, 0.9358, 0.5589], ["O", 0.8402, 0.9561, 0.5589], ["O", 0.7594, 0.266, 0.4482], ["O", 0.892, 0.4126, 0.6754], ["O", 0.775, 0.0548, 0.8144], ["O", 0.4756, 0.8667, 0.807], ["Si", 0.8648, 0.028, 0.6752], ["O", 0.2826, 0.77, 0.4461], ["O", 0.8882, 0.091, 0.7186], ["Sr", 0.7305, 0.499, 0.4713], ["O", 0.1774, 0.0868, 0.7118], ["Sr", 0.361, 0.406, 0.5171], ["Sr", 0.336, 0.7891, 0.7569], ["Sr", 0.8768, 0.8723, 0.491], ["O", 0.2607, 0.5361, 0.9565], ["Si", 0.1938, 0.82, 0.5473], ["O", 0.0777, 0.8249, 0.5153], ["O", 0.9693, 0.2689, 0.9596], ["O", 0.6226, 0.6108, 0.9851], ["O", 0.7665, 0.2503, 0.8626], ["O", 0.5705, 0.7972, 0.7148], ["O", 0.805, 0.6037, 0.6308], ["O", 0.4009, 0.3378, 0.5877], ["Sr", 0.0082, 0.6664, 0.8118], ["Sr", 0.7062, 0.6321, 0.9104], ["O", 0.6486, 0.4876, 0.728], ["O", 0.8824, 0.5565, 0.5335], ["Sr", 0.4995, 0.7465, 0.4746], ["Sr", 0.8437, 0.1587, 0.594], ["O", 0.5238, 0.2906, 0.8431], ["Sr", 0.2381, 0.9894, 0.4679], ["Sr", 0.0624, 0.0399, 0.7673], ["O", 0.7432, 0.0509, 0.9493], ["O", 0.189, 0.4166, 0.7094], ["Si", 0.9148, 0.504, 0.6375], ["O", 0.5698, 0.5038, 0.5228], ["O", 0.6182, 0.1157, 0.4108], ["O", 0.8132, 0.4868, 0.9599], ["Sr", 0.6799, 0.6761, 0.8048], ["Sr", 0.7538, 0.6759, 0.7015], ["O", 0.327, 0.8102, 0.8707], ["O", 0.9142, 0.8928, 0.9809], ["O", 0.6969, 0.4465, 0.8193], ["Sr", 0.9196, 0.8015, 0.6097], ["Sr", 0.3677, 0.1908, 0.704], ["Sr", 0.3992, 0.3843, 0.9147], ["Sr", 0.2016, 0.939, 0.6589], ["Si", 0.8605, 0.1583, 0.8357], ["Sr", 0.5742, 0.9288, 0.6547], ["O", 0.5579, 0.7174, 0.863], ["Sr", 0.0533, 0.2477, 0.6861], ["O", 0.0479, 0.7011, 0.9574], ["O", 0.1109, 0.4803, 0.7803], ["O", 0.6297, 0.0733, 0.5657], ["Si", 0.235, 0.4397, 0.7552], ["O", 0.7387, 0.0926, 0.6573], ["O", 0.0756, 0.407, 0.5286], ["Si", 0.4683, 0.8338, 0.8553], ["O", 0.8823, 0.6356, 0.7568], ["O", 0.2985, 0.3162, 0.7731], ["O", 0.9763, 0.0645, 0.6439], ["Si", 0.654, 0.3545, 0.8554], ["O", 0.5232, 0.9613, 0.8757], ["O", 0.3377, 0.552, 0.7563], ["O", 0.7155, 0.8246, 0.9426], ["Si", 0.9388, 0.4248, 0.5482], ["Sr", 0.0464, 0.4752, 0.9435], ["Sr", 0.7471, 0.2697, 0.9428], ["O", 0.6323, 0.4201, 0.8975], ["O", 0.9388, 0.2392, 0.8039], ["Sr", 0.24, 0.6295, 0.6157], ["O", 0.8367, 0.7335, 0.8508], ["Sr", 0.3906, 0.1023, 0.5759], ["O", 0.6266, 0.3818, 0.6142], ["O", 0.2031, 0.2161, 0.4451], ["O", 0.7337, 0.7195, 0.4483], ["Sr", 0.0859, 0.6257, 0.7126], ["O", 0.2522, 0.6794, 0.5423], ["O", 0.384, 0.3738, 0.9899], ["O", 0.1445, 0.8294, 0.5935], ["O", 0.463, 0.9635, 0.4424], ["O", 0.936, 0.4113, 0.598], ["O", 0.4544, 0.3629, 0.6681], ["Sr", 0.5066, 0.9913, 0.9461], ["Sr", 0.5921, 0.0922, 0.4842], ["Sr", 0.4391, 0.0983, 0.8203], ["O", 0.1849, 0.3382, 0.8971], ["Sr", 0.6848, 0.0111, 0.7521], ["O", 0.0362, 0.5904, 0.6426], ["Sr", 0.8494, 0.42, 0.7644], ["O", 0.448, 0.2123, 0.5135], ["O", 0.3682, 0.3784, 0.4186], ["Sr", 0.515, 0.3848, 0.7755], ["Sr", 0.0896, 0.6089, 0.4947], ["O", 0.1305, 0.8301, 0.7853], ["O", 0.1232, 0.1269, 0.9913], ["Sr", 0.7617, 0.9281, 0.8782], ["O", 0.2212, 0.0912, 0.8267], ["Si", 0.4782, 0.4059, 0.6227], ["Sr", 0.1472, 0.9145, 0.8501], ["Sr", 0.4533, 0.5895, 0.6952], ["Sr", 0.1474, 0.2979, 0.8287], ["O", 0.8531, 0.3074, 0.5339], ["Sr", 0.6724, 0.3082, 0.6838], ["O", 0.3901, 0.0405, 0.6452], ["O", 0.8692, 0.8765, 0.4139], ["Sr", 0.2627, 0.7543, 0.9397], ["O", 0.5276, 0.5522, 0.4393], ["O", 0.2894, 0.9312, 0.5361], ["O", 0.9515, 0.0862, 0.8669], ["O", 0.006, 0.0313, 0.4492], ["O", 0.5222, 0.2209, 0.9563], ["O", 0.2666, 0.9847, 0.9534], ["Sr", 0.6425, 0.6086, 0.5813], ["O", 0.6572, 0.8349, 0.5928], ["Sr", 0.1071, 0.1472, 0.9183], ["Sr", 0.6216, 0.3075, 0.5486], ["Sr", 0.9892, 0.2612, 0.47], ["O", 0.4599, 0.7793, 0.9637], ["O", 0.4557, 0.5565, 0.6215], ["O", 0.9597, 0.4698, 0.4437]]}, "structure_after_r2scan": {"lattice_angstrom": [[10.88, 0.0, 0.0], [0.0, 10.88, 0.0], [0.0, 0.0, 33.747]], "sites_fractional": [["Si", 0.9724, 0.9827, 0.405], ["Si", 0.2602, 0.2719, 0.4043], ["Si", 0.0134, 0.5207, 0.4034], ["Si", 0.2243, 0.7268, 0.4056], ["Si", 0.5105, 0.0138, 0.3986], ["Si", 0.7207, 0.2281, 0.4029], ["Si", 0.4688, 0.4816, 0.4015], ["Si", 0.7659, 0.765, 0.4034], ["Si", 0.1212, 0.3776, 0.3634], ["Si", 0.3663, 0.1276, 0.363], ["Si", 0.1202, 0.8748, 0.3658], ["Si", 0.3641, 0.6244, 0.3626], ["Si", 0.6188, 0.376, 0.3638], ["Si", 0.8712, 0.1267, 0.3641], ["Si", 0.622, 0.8691, 0.3624], ["Si", 0.8734, 0.6261, 0.3629], ["Si", 0.9984, 0.2493, 0.3232], ["Si", 0.2457, 0.9974, 0.3234], ["Si", 0.9994, 0.7508, 0.3226], ["Si", 0.2461, 0.4981, 0.3215], ["Si", 0.4974, 0.2489, 0.3223], ["Si", 0.749, 0.9983, 0.3226], ["Si", 0.4957, 0.7459, 0.3226], ["Si", 0.748, 0.4986, 0.3232], ["Si", 0.125, 0.125, 0.2821], ["Si", 0.375, 0.375, 0.2821], ["Si", 0.125, 0.625, 0.2821], ["Si", 0.375, 0.875, 0.2821], ["Si", 0.625, 0.125, 0.2821], ["Si", 0.875, 0.375, 0.2821], ["Si", 0.625, 0.625, 0.2821], ["Si", 0.875, 0.875, 0.2821], ["Si", 0.0, 0.0, 0.2418], ["Si", 0.25, 0.25, 0.2418], ["Si", 0.0, 0.5, 0.2418], ["Si", 0.25, 0.75, 0.2418], ["Si", 0.5, 0.0, 0.2418], ["Si", 0.75, 0.25, 0.2418], ["Si", 0.5, 0.5, 0.2418], ["Si", 0.75, 0.75, 0.2418], ["Si", 0.125, 0.375, 0.2015], ["Si", 0.375, 0.125, 0.2015], ["Si", 0.125, 0.875, 0.2015], ["Si", 0.375, 0.625, 0.2015], ["Si", 0.625, 0.375, 0.2015], ["Si", 0.875, 0.125, 0.2015], ["Si", 0.625, 0.875, 0.2015], ["Si", 0.875, 0.625, 0.2015], ["Si", 0.0, 0.25, 0.1612], ["Si", 0.25, 0.0, 0.1612], ["Si", 0.0, 0.75, 0.1612], ["Si", 0.25, 0.5, 0.1612], ["Si", 0.5, 0.25, 0.1612], ["Si", 0.75, 0.0, 0.1612], ["Si", 0.5, 0.75, 0.1612], ["Si", 0.75, 0.5, 0.1612], ["Si", 0.125, 0.125, 0.1209], ["Si", 0.375, 0.375, 0.1209], ["Si", 0.125, 0.625, 0.1209], ["Si", 0.375, 0.875, 0.1209], ["Si", 0.625, 0.125, 0.1209], ["Si", 0.875, 0.375, 0.1209], ["Si", 0.625, 0.625, 0.1209], ["Si", 0.875, 0.875, 0.1209], ["Si", 0.9978, 0.001, 0.0802], ["Si", 0.2497, 0.25, 0.0804], ["Si", 0.9997, 0.5024, 0.0796], ["Si", 0.2517, 0.7487, 0.0806], ["Si", 0.5082, 0.9942, 0.078], ["Si", 0.756, 0.2456, 0.0811], ["Si", 0.5056, 0.4942, 0.0814], ["Si", 0.7511, 0.7533, 0.0805], ["Si", 0.1238, 0.3769, 0.0392], ["Si", 0.3751, 0.1192, 0.0407], ["Si", 0.1257, 0.8712, 0.0401], ["Si", 0.3819, 0.6226, 0.0433], ["Si", 0.6334, 0.3702, 0.0402], ["Si", 0.8578, 0.1084, 0.0399], ["Si", 0.6425, 0.8755, 0.0348], ["Si", 0.8763, 0.6335, 0.0399], ["Si", 0.0049, 0.2223, 0.0065], ["Si", 0.2245, 0.0198, 0.0005], ["Si", 0.9879, 0.7687, 0.9968], ["Si", 0.2819, 0.4822, 0.0027], ["Si", 0.4822, 0.2634, 0.0027], ["Si", 0.7617, 0.9159, 0.9734], ["Si", 0.526, 0.7217, 0.0029], ["Si", 0.7369, 0.5223, 0.0011], ["O", 0.1185, 0.6225, 0.42], ["O", 0.6404, 0.886, 0.5127], ["O", 0.8657, 0.8638, 0.6717], ["O", 0.5469, 0.1743, 0.7423], ["O", 0.2513, 0.7229, 0.6863], ["Si", 0.6732, 0.9255, 0.5583], ["O", 0.8234, 0.9494, 0.5589], ["O", 0.7569, 0.2649, 0.4482], ["O", 0.8875, 0.4087, 0.6779], ["O", 0.7661, 0.0434, 0.8129], ["O", 0.453, 0.8649, 0.8064], ["Si", 0.8639, 0.0136, 0.6736], ["O", 0.2811, 0.7777, 0.4464], ["O", 0.8811, 0.0732, 0.718], ["Sr", 0.7257, 0.492, 0.4716], ["O", 0.1682, 0.0761, 0.7142], ["Sr", 0.3804, 0.4027, 0.4944], ["Sr", 0.3137, 0.7813, 0.7583], ["Sr", 0.8674, 0.8712, 0.4905], ["O", 0.2545, 0.5308, 0.9578], ["Si", 0.1731, 0.8148, 0.5485], ["O", 0.0392, 0.7989, 0.5256], ["O", 0.9613, 0.2656, 0.962], ["O", 0.6177, 0.6082, 0.9865], ["O", 0.7538, 0.2392, 0.8621], ["O", 0.5739, 0.7988, 0.7122], ["O", 0.8005, 0.5929, 0.6311], ["O", 0.3934, 0.322, 0.5937], ["Sr", 0.0007, 0.6578, 0.8111], ["Sr", 0.6977, 0.6225, 0.9096], ["O", 0.6445, 0.4848, 0.7293], ["O", 0.8593, 0.5427, 0.5378], ["Sr", 0.4995, 0.7523, 0.4698], ["Sr", 0.8313, 0.1462, 0.5936], ["O", 0.5115, 0.2848, 0.8425], ["Sr", 0.2455, 0.0014, 0.4651], ["Sr", 0.0465, 0.0316, 0.7688], ["O", 0.7314, 0.0405, 0.9488], ["O", 0.1801, 0.4021, 0.7107], ["Si", 0.9067, 0.4893, 0.637], ["O", 0.5669, 0.4846, 0.5227], ["O", 0.6171, 0.1179, 0.4108], ["O", 0.8051, 0.481, 0.9604], ["Sr", 0.6757, 0.6639, 0.8039], ["Sr", 0.7521, 0.6723, 0.6995], ["O", 0.3204, 0.8, 0.8726], ["O", 0.9088, 0.8909, 0.9824], ["O", 0.6879, 0.4379, 0.8195], ["Sr", 0.9159, 0.7814, 0.6023], ["Sr", 0.3561, 0.184, 0.7031], ["Sr", 0.3891, 0.3734, 0.9155], ["Sr", 0.1858, 0.9285, 0.6602], ["Si", 0.8482, 0.148, 0.8351], ["Sr", 0.5589, 0.924, 0.6502], ["O", 0.5578, 0.7244, 0.8614], ["Sr", 0.0444, 0.2365, 0.6865], ["O", 0.0444, 0.6996, 0.9586], ["O", 0.1033, 0.4715, 0.7811], ["O", 0.6092, 0.059, 0.5683], ["Si", 0.2269, 0.4297, 0.7559], ["O", 0.7316, 0.0718, 0.6578], ["O", 0.049, 0.391, 0.5295], ["Si", 0.4572, 0.8327, 0.8546], ["O", 0.8756, 0.6289, 0.7564], ["O", 0.2905, 0.3075, 0.7748], ["O", 0.9713, 0.0675, 0.6435], ["Si", 0.6428, 0.3452, 0.8551], ["O", 0.5088, 0.9617, 0.8747], ["O", 0.3291, 0.5425, 0.7565], ["O", 0.72, 0.8111, 0.9422], ["Si", 0.9141, 0.4078, 0.5496], ["Sr", 0.0391, 0.4711, 0.9454], ["Sr", 0.7399, 0.2611, 0.9434], ["O", 0.6223, 0.4101, 0.8976], ["O", 0.9272, 0.2309, 0.8038], ["Sr", 0.2371, 0.6182, 0.6128], ["O", 0.8306, 0.7172, 0.8513], ["Sr", 0.3658, 0.0998, 0.5744], ["O", 0.6185, 0.3758, 0.6178], ["O", 0.2014, 0.226, 0.4457], ["O", 0.7267, 0.7158, 0.4471], ["Sr", 0.0751, 0.6062, 0.7088], ["O", 0.2416, 0.6807, 0.5416], ["O", 0.3804, 0.3712, 0.9915], ["O", 0.1415, 0.821, 0.5965], ["O", 0.466, 0.9663, 0.4422], ["O", 0.9139, 0.3886, 0.5994], ["O", 0.4494, 0.3632, 0.6728], ["Sr", 0.4965, 0.992, 0.9452], ["Sr", 0.5976, 0.0939, 0.4837], ["Sr", 0.4244, 0.0956, 0.8178], ["O", 0.1716, 0.3323, 0.8987], ["Sr", 0.6743, 0.0013, 0.7491], ["O", 0.0343, 0.5676, 0.6384], ["Sr", 0.8412, 0.4139, 0.7635], ["O", 0.4394, 0.2033, 0.511], ["O", 0.3681, 0.3744, 0.4172], ["Sr", 0.506, 0.3773, 0.7743], ["Sr", 0.0735, 0.5941, 0.4987], ["O", 0.1188, 0.8263, 0.7887], ["O", 0.1187, 0.1264, 0.9932], ["Sr", 0.7466, 0.9148, 0.8769], ["O", 0.2087, 0.0859, 0.8297], ["Si", 0.4698, 0.3989, 0.6263], ["Sr", 0.1385, 0.908, 0.8533], ["Sr", 0.4479, 0.5908, 0.696], ["Sr", 0.1352, 0.29, 0.8298], ["O", 0.8275, 0.2926, 0.5346], ["Sr", 0.6653, 0.3007, 0.6849], ["O", 0.3721, 0.0355, 0.6444], ["O", 0.8667, 0.8757, 0.4151], ["Sr", 0.26, 0.7506, 0.9423], ["O", 0.5137, 0.5391, 0.443], ["O", 0.2494, 0.936, 0.5342], ["O", 0.9388, 0.0777, 0.8669], ["O", 0.0089, 0.0263, 0.45], ["O", 0.5168, 0.2171, 0.958], ["O", 0.2591, 0.9835, 0.9545], ["Sr", 0.6372, 0.5928, 0.5806], ["O", 0.643, 0.8189, 0.5906], ["Sr", 0.0919, 0.1413, 0.9199], ["Sr", 0.5974, 0.2939, 0.5534], ["Sr", 0.9822, 0.257, 0.4698], ["O", 0.4581, 0.7807, 0.9651], ["O", 0.4489, 0.5494, 0.6233], ["O", 0.9559, 0.4693, 0.4446]]}, "definitions": "The barrier for holes is the channel's valence edge less the insulator's, and that for electrons is the insulator's conduction edge less the channel's. By our own rule, the glass's valence edge passes over one filled level for every 20 anions, which in oxides usually puts it 0.2 to 0.7 eV under the highest, and with nitrogen can put it further. Its conduction edge passes over up to as many empty levels that are spread over fewer than ten atoms.", "run_times": ["r²SCAN and HSE06 on the channel's crystal in our DFT code (8 atoms): 26 s on 16 vCPUs (Intel Xeon).", "melt, quench and vibrations of the glass with PET-MAD, 6 runs (99 atoms): 1,245 to 2,985 s each on 4 vCPUs (AMD EPYC).", "r²SCAN relaxation of the glass in our DFT code, 6 runs (99 atoms): 154 to 745 s each on 16 vCPUs (AMD EPYC, Intel Xeon).", "levels of the glass in our DFT code, once with HSE06 and twice with dielectric-dependent PBE0, 6 runs (99 atoms): 181 to 401 s each on 16 vCPUs (AMD EPYC, Intel Xeon).", "melt and quench of the insulator on the channel with PET-MAD, 10 runs (214 atoms): 518 to 1,277 s each on 16 vCPUs (AMD EPYC, Intel Xeon).", "r²SCAN relaxation of the stack in our DFT code, 10 runs (214 atoms): 143 to 345 s each on 16 vCPUs (AMD EPYC, Intel Xeon)."]}